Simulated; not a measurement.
{"formula": "Cs2TlPaS4", "space_group": "P2/m", "property": "band gap", "method": {"name": "HSE06, without phonons or spin–orbit coupling, but for the values that name the coupling", "program": "dft", "known_error": "In our three tests on gaps that end in an empty f level, HSE06 without spin–orbit coupling lay 0 to 1.1 eV above the measured optical gap."}, "notes": ["The change that spin–orbit coupling makes to the gap is from HSE06 made self-consistent with it.", "Coordinates of k are in the reciprocal axes of the conventional cell.", "The remaining notes are on the crystal's structure and ground state.", "Few compounds of Pa have been made, so a missing competing phase is likelier than usual."], "values": {"band_gap_eV": 2.06, "gap_type": "indirect", "valence_top_at": "zone-boundary point k = (0.5, 0, 0)", "conduction_bottom_at": "zone-boundary point k = (0.5, 0.5, 0)", "least_direct_gap_eV": 2.3, "least_direct_gap_at": "zone-boundary point k = (0, 0.5, 0.5)", "band_gap_with_spin_orbit_eV": 1.84, "least_direct_gap_with_spin_orbit_eV": 2.06}, "structure": {"cell": {"a": 7.76, "b": 4.198, "c": 8.2, "beta": 106.99}, "sites": [["Cs", "1a", 0, 0, 0], ["Cs", "1e", 0.5, 0.5, 0], ["Tl", "1f", 0, 0.5, 0.5], ["Pa", "1g", 0.5, 0, 0.5], ["S", "2m", 0.2879, 0, 0.686], ["S", "2n", 0.3064, 0.5, 0.3179]], "relaxed_in": "r²SCAN+rVV10", "starting_structure": "a calculated one from the Alexandria database"}, "ground_state": {"method": "r²SCAN+rVV10", "program": "dft", "energy_above_hull_meV_per_atom": 11, "band_gap_eV": 1.28, "band_gap_with_spin_orbit_eV": 1.01, "magnetic_order": "none"}, "run_times": {"this_property": ["HSE06 single point with band energies, 2 runs (8 atoms): 47 s (16 k-points, bands at 1 k-point) and 2.1 min (72 k-points, bands at 4 k-points) on 16 vCPUs (Intel Xeon).", "HSE06+SOC single point with band energies (8 atoms, 16 k-points, bands at 1 k-point): 3.4 min on 16 vCPUs (Intel Xeon).", "Together these used 1.7 vCPU-hours."]}}